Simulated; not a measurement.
{"material": "amorphous C₄₄Si₃₆H₂₀ at 2.317 g/cm³", "family": "covalent amorphous films", "design": {"base": "C", "second": "Si", "second_percent": 36, "third": "H", "third_percent": 20, "fourth": null, "fourth_percent": 0, "packing": 94}, "nominal_atomic_percent": {"C": 44.0, "H": 20.0, "Si": 36.0}, "method": "One cell of this glass, which learned potentials quenched from the melt and DFT then relaxed. One cell's values scatter about the glass's. Springs hindered gas molecules from forming while it was hot, and where there is Si they also hinder any O from bonding to C or H. The density is an input. So fast a quench leaves far more dangling bonds than a real film has, and the composition may really crystallise or unmix. VASP then calculated the cells in r²SCAN+rVV10 at one k-point, without spin. A cell counts as relaxed if no force is over 0.15 eV/Å. A learned potential proposes how the ions follow a strain or a field, and directions in which it slides are pinned. That can leave one cell's modulus a fifth too high. The moduli are Voigt's averages, an upper bound. Neighbours are counted within 0.4 Å of the sum of their covalent radii but not across four-membered rings, and their means are over the atoms other than hydrogen. The mean bond length averages each kind of bond's median, and leaves out bonds to hydrogen. The formation energy is from the elements' crystals and molecules, whose runs had their own cutoff and k-meshes, with no correction. The electrons' responses are plain r²SCAN's. The spectrum is of independent electrons on a finer mesh, with the empty bands raised by HSE06's shift. The index is at 633 nm, from ε∞ in a finite field, with that spectrum's dispersion. A defect's absorption can pull a cell's index below √ε∞.", "check_against_measurements": {"summary": "Against measurements on deposited films, at their measured densities, this method's mean error, and its root-mean-square error in a change, were: Young's modulus 15% high and 31% (9 cases, and 4 with no value); index 31% high and 76% (10 cases, and 7 with no value); dielectric constant κ 4% low and 23% (13 cases, and 1 with no value). Over amorphous materials of all sorts, they were 1% high and 2% for 50 bond lengths, and 1% high and 13% for 53 coordination numbers. The index did no better than predicting no change. No formation energy or thermal conductivity was compared.", "properties": {"Young's modulus": {"bar": "missed, with an error in a change of 31%, against a bar of 22% and 143% for predicting no change", "least_change_taken_as_resolved": "37%"}, "dielectric constant κ": {"bar": "missed, with an error in a change of 23%, against a bar of 15% and 40% for predicting no change", "least_change_taken_as_resolved": "27%"}, "mean bond length": {"bar": "missed, with an error in a change of 2.7% among films, against a bar of 2% and 22% for predicting no change", "least_change_taken_as_resolved": "4%"}, "mean coordination number": {"bar": "missed, with an error in a change of 13% (15% among films), against a bar of 10% and 69% for predicting no change", "least_change_taken_as_resolved": "17%"}}, "failed": {"refractive index": "an error in a change of 76%, against a bar of 3.5% and 18% for predicting no change"}}, "atoms_in_the_cell": {"C": 52, "H": 24, "Si": 42}, "density_g_per_cm3": 2.317, "youngs_modulus_gpa": 180.053, "mean_coordination": 3.851, "mean_bond_length_angstrom": 1.885, "formation_energy_ev_per_atom": 0.152, "pressure_gpa": -5.748, "bulk_modulus_gpa": 92.654, "shear_modulus_gpa": 76.545, "failures": [], "structure_from_the_learned_potential": {"cubic_cell_side_angstrom": 10.943, "positions_angstrom": {"C": [[2.225, 9.03, 8.873], [2.461, 1.834, 1.336], [1.177, 10.891, 6.714], [5.669, 10.666, 0.827], [5.42, 9.608, 6.472], [3.376, 7.333, 4.229], [5.435, 4.761, 4.85], [4.165, 5.665, 7.744], [3.038, 2.557, 4.213], [3.23, 3.637, 10.041], [10.418, 8.309, 8.915], [1.447, 1.241, 2.037], [2.238, 5.0, 5.275], [6.922, 6.065, 6.681], [7.277, 0.062, 3.456], [5.634, 2.972, 7.819], [9.098, 2.252, 8.812], [8.654, 0.226, 0.437], [5.034, 9.203, 9.647], [1.43, 7.203, 1.787], [7.616, 7.373, 4.193], [6.416, 8.106, 4.426], [1.521, 9.659, 4.082], [1.354, 5.878, 8.443], [10.007, 9.251, 2.561], [6.414, 5.265, 1.105], [10.507, 8.766, 10.417], [4.043, 2.193, 5.105], [3.482, 4.892, 2.264], [5.414, 2.424, 2.486], [10.044, 1.071, 3.199], [6.473, 2.471, 10.515], [0.747, 0.82, 9.959], [3.961, 0.553, 8.135], [0.389, 5.27, 7.506], [8.024, 9.895, 8.8], [3.849, 1.056, 9.594], [2.618, 9.698, 0.551], [10.238, 2.876, 0.573], [0.542, 4.112, 2.971], [3.525, 6.626, 10.408], [10.845, 6.798, 4.276], [4.671, 10.182, 3.551], [4.7, 7.78, 1.543], [7.587, 8.169, 0.377], [7.053, 0.199, 8.866], [4.235, 7.075, 7.393], [8.715, 4.576, 4.287], [1.355, 7.842, 6.428], [9.68, 9.249, 5.83], [3.83, 9.589, 6.195], [9.482, 6.291, 1.685]], "H": [[9.21, 4.132, 5.159], [0.709, 0.917, 8.872], [9.38, 3.533, 0.705], [10.298, 5.542, 7.754], [0.477, 2.83, 5.433], [7.898, 3.069, 1.818], [9.518, 1.778, 7.918], [7.353, 9.012, 8.727], [7.742, 6.181, 7.399], [9.682, 1.297, 4.205], [9.199, 10.21, 5.6], [7.571, 0.966, 3.991], [0.471, 4.19, 7.395], [1.341, 4.874, 0.453], [6.858, 2.445, 4.942], [0.038, 3.498, 0.064], [2.493, 10.078, 1.566], [3.284, 4.019, 0.121], [1.341, 0.8, 6.05], [2.929, 2.865, 7.421], [9.458, 3.284, 8.837], [8.349, 3.723, 3.708], [0.388, 0.228, 7.407], [2.678, 4.662, 6.222]], "Si": [[5.814, 7.644, 6.408], [5.54, 4.724, 6.923], [1.08, 7.717, 8.255], [10.061, 5.417, 3.213], [2.714, 10.28, 7.57], [7.218, 2.102, 8.743], [8.849, 10.789, 2.338], [3.239, 10.27, 4.579], [3.736, 5.468, 4.139], [6.597, 3.42, 1.213], [2.355, 1.889, 10.379], [5.906, 8.792, 0.393], [8.736, 9.42, 10.592], [5.602, 2.937, 4.322], [9.437, 8.126, 4.18], [4.154, 10.511, 10.701], [1.204, 9.878, 10.273], [4.764, 8.241, 3.306], [4.733, 5.962, 1.049], [6.91, 0.654, 10.767], [4.833, 2.709, 9.619], [1.43, 3.524, 4.524], [5.672, 0.461, 2.492], [10.925, 2.443, 2.243], [4.135, 2.078, 7.008], [1.658, 5.257, 1.836], [3.826, 7.976, 9.122], [0.449, 10.707, 2.924], [1.556, 7.745, 3.546], [9.384, 9.138, 7.743], [7.259, 5.646, 4.831], [5.498, 10.375, 8.224], [2.922, 7.841, 0.807], [10.53, 7.789, 1.272], [2.958, 5.3, 9.187], [3.158, 7.834, 6.042], [7.798, 6.497, 1.063], [6.206, 9.932, 4.649], [0.824, 6.184, 5.79], [9.891, 1.431, 10.439], [3.612, 2.946, 2.412], [0.618, 9.408, 5.737]]}}, "structure_relaxed_by_dft": {"cubic_cell_side_angstrom": 10.943, "positions_angstrom": {"C": [[2.217, 9.03, 8.879], [2.345, 1.852, 1.362], [1.189, 10.903, 6.683], [5.674, 10.652, 0.835], [5.437, 9.595, 6.47], [3.369, 7.343, 4.223], [5.425, 4.768, 4.865], [4.138, 5.66, 7.787], [3.008, 2.542, 4.235], [3.175, 3.624, 10.046], [10.423, 8.321, 8.891], [1.648, 1.047, 2.22], [2.237, 5.006, 5.265], [6.909, 6.05, 6.714], [7.308, 0.11, 3.447], [5.613, 2.985, 7.839], [9.099, 2.252, 8.791], [8.65, 0.232, 0.419], [5.037, 9.197, 9.648], [1.421, 7.206, 1.792], [7.622, 7.369, 4.233], [6.441, 8.122, 4.369], [1.517, 9.63, 4.078], [1.353, 5.864, 8.456], [10.003, 9.253, 2.564], [6.416, 5.256, 1.119], [10.509, 8.77, 10.42], [4.04, 2.185, 5.108], [3.493, 4.923, 2.275], [5.371, 2.422, 2.464], [10.119, 1.104, 3.105], [6.458, 2.47, 10.516], [0.72, 0.799, 9.929], [3.95, 0.551, 8.146], [0.37, 5.27, 7.484], [8.015, 9.902, 8.791], [3.829, 1.044, 9.624], [2.62, 9.685, 0.548], [10.287, 2.867, 0.534], [0.564, 4.123, 2.976], [3.526, 6.621, 10.423], [10.849, 6.789, 4.278], [4.695, 10.192, 3.556], [4.706, 7.781, 1.555], [7.581, 8.149, 0.361], [7.047, 0.217, 8.877], [4.225, 7.081, 7.418], [8.716, 4.57, 4.306], [1.363, 7.831, 6.427], [9.683, 9.232, 5.801], [3.838, 9.589, 6.2], [9.452, 6.305, 1.717]], "H": [[9.224, 4.132, 5.181], [0.703, 0.867, 8.838], [9.411, 3.49, 0.753], [10.281, 5.542, 7.765], [0.43, 2.856, 5.448], [7.893, 3.039, 1.826], [9.49, 1.744, 7.895], [7.337, 9.016, 8.757], [7.707, 6.156, 7.461], [9.834, 1.405, 4.121], [9.244, 10.219, 5.563], [7.614, 1.026, 3.964], [0.423, 4.181, 7.385], [1.355, 4.878, 0.462], [6.856, 2.473, 4.907], [0.025, 3.516, 10.91], [2.521, 10.051, 1.574], [3.226, 3.998, 0.132], [1.403, 0.778, 5.982], [2.918, 2.888, 7.431], [9.517, 3.267, 8.798], [8.362, 3.707, 3.727], [0.394, 0.298, 7.347], [2.68, 4.674, 6.216]], "Si": [[5.812, 7.638, 6.486], [5.499, 4.709, 6.926], [1.081, 7.716, 8.252], [10.059, 5.413, 3.222], [2.706, 10.278, 7.576], [7.215, 2.128, 8.752], [8.872, 10.81, 2.305], [3.239, 10.199, 4.561], [3.726, 5.482, 4.136], [6.586, 3.413, 1.214], [2.3, 1.872, 10.355], [5.908, 8.784, 0.386], [8.728, 9.414, 10.585], [5.576, 2.94, 4.309], [9.469, 8.138, 4.161], [4.154, 10.494, 10.709], [1.196, 9.875, 10.28], [4.76, 8.251, 3.308], [4.732, 5.966, 1.054], [6.897, 0.65, 10.767], [4.807, 2.698, 9.637], [1.425, 3.516, 4.55], [5.671, 0.477, 2.49], [0.057, 2.508, 2.194], [4.113, 2.078, 7.012], [1.672, 5.278, 1.847], [3.807, 7.989, 9.14], [0.483, 10.679, 2.906], [1.556, 7.732, 3.549], [9.357, 9.122, 7.725], [7.237, 5.613, 4.865], [5.496, 10.38, 8.245], [2.918, 7.841, 0.823], [10.525, 7.802, 1.275], [2.933, 5.309, 9.216], [3.156, 7.831, 6.049], [7.787, 6.485, 1.034], [6.239, 9.963, 4.636], [0.816, 6.173, 5.797], [9.879, 1.418, 10.412], [3.569, 2.986, 2.421], [0.62, 9.406, 5.742]]}}, "run_times": ["melt and quenches on learned NEPs in LAMMPS, and an anneal on PET-MAD-S 1.6, 6 runs (113 to 120 atoms): 4,534 to 6,328 s each on 4 vCPUs (AMD EPYC).", "r²SCAN+rVV10 relaxation in VASP, 6 runs (113 to 120 atoms): 356 to 915 s each on 16 vCPUs (AMD EPYC, Intel Xeon).", "r²SCAN response to a field in VASP, with no result, 3 runs: 85 to 101 s each on 16 vCPUs (AMD EPYC, Intel Xeon).", "r²SCAN+rVV10 elastic constants in VASP, 6 runs (113 to 120 atoms): 791 to 1,585 s each on 16 vCPUs (AMD EPYC, Intel Xeon).", "HSE06 levels in VASP, 4 runs (119 to 120 atoms): 122 to 997 s each on 16 vCPUs (AMD EPYC).", "r²SCAN optical spectrum in VASP, 4 runs (119 to 120 atoms): 503 to 1,990 s each on 16 vCPUs (AMD EPYC, Intel Xeon).", "r²SCAN response to a field in VASP (119 atoms): 1,242 s on 16 vCPUs (AMD EPYC).", "r²SCAN+rVV10 force constants in VASP (119 atoms): 1,493 s on 16 vCPUs (AMD EPYC)."]}